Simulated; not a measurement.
{"material": "amorphous SiO₂/largely crystalline HfO₂ with an oxide layer of 75% P and 25% Sr", "family": "dipole layers between amorphous silica and largely crystalline hafnia", "design": {"dopant": "Sr", "codopant": "P", "share": 75}, "added_cations_1e14_per_cm2": {"P": 5.44, "Sr": 1.81}, "method": "Learned potentials made this structure. NEP89 quenched the two films, and PET-MAD relaxed them, and then, with every mass set to 25 u, melted the middle of the stack at 5000 K, held it at 3200 K for 4.5 ps, cooled it to 1400 K in 9 ps and then to 100 K, and relaxed it. r²SCAN at 500 eV (PAW, Γ point, dipole correction) then relaxed it for up to 12 steps, towards 0.12 eV/Å. Atoms tagged 0 stayed where the potentials put them, and those tagged 2 moved as one body. The undoped stacks' and crystalline oxides' values were calculated beforehand in the DFT code, with the same PAW files. A threshold shift is the vacuum step of a blank, which is the same stack with a layer of HfO₂, less this stack's. In trials with P alone, no chain of bonds joined the silica to the hafnia in 3 of 16 cells. The shift of such a cell is that of two separate faces with the oxide between them, and not of a bonded gate stack.", "check_against_measurements": "This method missed its check: for six elements, differences between mean shifts were 0.32 V off, where 0.25 was allowed and predicting no change gives 0.44. That supports a large change's direction, and not its size. The other quantities are unchecked. No measured shift was compared for P. Measured with Sr alone, in other stacks: the most negative of five caps of unknown dose (Kirsch et al., Applied Physics Letters, 2008), whose shifts were 0.25 to 0.6 V in size (Sivasubramani et al., VLSI Symposium 2007).", "limits": "There is no silicon channel, gate metal or fixed charge, and the layer was put at the interface by hand. The potentials have no explicit long-range electrostatics. PET-MAD's energies favour large dipoles more than r²SCAN's do, so it probably exaggerates differences between layers. The slab's free faces can set its gap. The melt's height is fixed by an assumed volume for each oxide, which the added thickness mostly repeats.", "note": "This is one small glass. Its step scatters from glass to glass by 0.6 to 1.2 V, depending on the layer, so only the mean of many is a prediction. A state's shares are as the DFT code divides it among the atoms, and another division would give other shares.", "zero_of_the_shifts": "The blank only adds HfO₂ to HfO₂, which should shift nothing, yet its vacuum step lies 0.26 ± 0.05 V from that of the stack with no layer, for an unknown cause. So the zero of these shifts is unsure by about that much, and those from the blank were mostly more negative than the measured ones.", "threshold_shift_of_all_cells_V": {"mean": -0.526, "standard_error": 0.096, "cells": 126, "mean_from_the_stack_with_no_layer": -0.262}, "r2SCAN": {"vacuum_step_hafnia_less_silica_eV": -2.023, "slab_gap_eV": 2.761, "highest_filled_state_shares": {"O": 0.94, "Si": 0.06, "Hf": 0.0, "Sr": 0.0, "P": 0.0}, "lowest_empty_state_shares": {"O": 0.38, "Si": 0.0, "Hf": 0.62, "Sr": 0.0, "P": 0.0}, "threshold_shift_V": 0.601, "largest_force_left_eV_per_angstrom": 0.097, "dopants": {"P": {"effective_coordination_number": 3.93, "oxygen_bond_angstrom": 1.538, "share_of_its_oxygens_on_Si": 0.21, "share_of_its_oxygens_on_Hf": 0.62}, "Sr": {"effective_coordination_number": 5.19, "oxygen_bond_angstrom": 2.594, "share_of_its_oxygens_on_Si": 0.18, "share_of_its_oxygens_on_Hf": 0.45}}, "Si_O_Si_bridges": 44, "oxygens_on_one_Si": 8, "O_O_bonds": 0}, "structure_from_the_learned_potentials": {"cell_angstrom": [10.5, 10.5, 30.0], "elements": "O O Si O O O O O O Si Si O Si Si Si O O O Si O O O Si O O O Si Si O O Si O O O Si O Si O O Si O O O O O Si O Si O Si Si O O Si Si Si O O O O O Si O O O O Si Si O O O O Hf Hf O Hf O O Hf O Hf O O Hf Hf O Hf O Hf O O O O O O Hf O O O O O Hf O Hf O O Hf Hf O O Hf O O O O O O O O O Hf O O O O Hf O O Hf Hf Hf O O Hf O Hf Hf O O O O O Hf O O O Sr O O O P P O O P O O O Sr O O P O P P O O O O", "tags": "1000010001111101010001000001111010010001110111011001110010010001001010101112121211112221212222111111221111212121222121221211221211112222222211221111111111111111111111111", "positions_angstrom": [[5.433, 4.561, 10.168], [2.27, 1.735, 8.368], [4.449, 5.534, 6.17], [8.019, 7.15, 5.178], [8.524, 3.012, 6.402], [10.0, 5.263, 10.36], [5.318, 6.712, 5.43], [0.569, 9.319, 8.618], [6.514, 10.289, 7.668], [2.934, 0.778, 9.484], [2.039, 7.946, 11.744], [5.624, 8.592, 9.483], [1.179, 2.841, 13.799], [2.167, 0.384, 12.286], [6.81, 8.898, 8.486], [1.704, 2.61, 15.313], [5.598, 1.404, 5.805], [8.316, 9.048, 9.122], [6.651, 0.181, 6.07], [6.735, 7.722, 7.376], [9.37, 0.597, 7.821], [3.738, 0.793, 12.643], [8.494, 4.187, 7.515], [1.124, 5.967, 8.293], [9.398, 8.479, 6.869], [2.342, 7.92, 7.147], [1.857, 1.486, 6.78], [9.787, 3.598, 10.214], [4.384, 1.125, 10.135], [2.162, 6.687, 12.776], [6.881, 4.236, 14.046], [7.057, 4.287, 8.215], [4.148, 5.001, 12.357], [2.818, 5.676, 6.076], [5.484, 4.293, 8.56], [1.938, 4.023, 13.074], [4.62, 2.615, 6.303], [8.17, 0.663, 5.633], [8.886, 5.684, 7.099], [5.066, 8.33, 10.951], [1.746, 9.323, 12.601], [5.714, 6.952, 11.437], [1.88, 10.378, 6.548], [3.463, 8.19, 11.006], [0.41, 2.788, 10.892], [0.894, 5.974, 9.918], [4.791, 5.529, 7.766], [2.566, 5.206, 12.192], [5.508, 9.658, 11.769], [1.972, 9.331, 7.782], [1.638, 6.504, 6.827], [8.627, 0.923, 12.54], [1.217, 1.308, 13.224], [5.512, 5.359, 11.586], [9.27, 1.555, 6.498], [6.573, 7.714, 5.756], [0.969, 7.483, 10.602], [0.367, 1.914, 6.221], [4.869, 4.063, 5.571], [6.316, 1.644, 11.653], [4.868, 2.918, 7.904], [9.285, 6.987, 6.216], [3.149, 9.836, 8.774], [6.685, 5.006, 12.647], [9.59, 3.572, 8.543], [6.321, 9.27, 5.283], [5.006, 0.685, 11.571], [9.541, 9.507, 8.125], [1.931, 0.582, 10.726], [3.066, 2.214, 5.983], [2.159, 5.196, 10.625], [0.346, 6.641, 5.825], [4.685, 9.784, 20.483], [7.77, 10.454, 18.906], [0.064, 8.318, 20.939], [3.148, 0.738, 23.285], [6.572, 0.051, 20.491], [8.397, 9.83, 22.806], [3.505, 7.017, 18.992], [6.646, 7.424, 24.819], [4.759, 4.745, 16.832], [10.217, 3.094, 20.512], [10.176, 5.66, 21.036], [6.843, 7.273, 18.457], [10.147, 5.985, 23.296], [3.143, 4.611, 24.77], [8.401, 3.321, 24.393], [2.992, 8.516, 20.341], [4.899, 8.572, 24.39], [1.506, 6.305, 19.244], [1.399, 7.102, 23.004], [4.896, 1.856, 22.999], [4.898, 7.104, 23.002], [3.145, 9.862, 24.753], [10.371, 4.543, 16.172], [10.144, 7.342, 19.33], [0.805, 9.235, 18.722], [0.237, 7.561, 17.187], [8.25, 4.694, 14.88], [5.336, 7.854, 19.759], [10.146, 7.424, 24.819], [3.148, 5.985, 23.296], [3.163, 0.492, 21.201], [1.505, 4.704, 20.541], [8.264, 10.094, 16.645], [9.37, 1.247, 18.913], [6.647, 5.988, 23.293], [3.166, 2.108, 19.222], [10.151, 2.171, 24.813], [8.407, 6.009, 19.126], [8.398, 8.575, 24.391], [6.587, 5.384, 21.079], [8.402, 4.58, 22.813], [1.402, 1.855, 22.994], [1.393, 9.827, 22.806], [5.177, 6.634, 17.456], [6.65, 9.867, 24.762], [3.205, 5.848, 21.162], [4.903, 9.828, 22.807], [10.152, 4.614, 24.77], [1.42, 9.718, 20.688], [3.148, 2.168, 24.819], [5.226, 2.715, 19.709], [3.613, 2.865, 17.355], [4.893, 4.578, 22.814], [4.897, 3.321, 24.394], [1.274, 1.218, 19.533], [6.648, 4.614, 24.764], [4.708, 4.487, 20.776], [8.423, 4.66, 20.658], [1.739, 3.925, 16.816], [3.04, 3.275, 20.892], [8.396, 7.104, 23.002], [10.149, 0.736, 23.286], [6.647, 2.174, 24.816], [1.398, 8.571, 24.391], [6.647, 0.738, 23.288], [3.15, 7.422, 24.822], [10.147, 9.865, 24.761], [8.399, 1.855, 23.0], [7.325, 2.748, 13.521], [2.927, 5.339, 16.366], [1.4, 3.32, 24.392], [1.398, 4.576, 22.811], [2.737, 8.229, 17.469], [1.27, 9.79, 16.235], [4.029, 10.303, 16.455], [8.282, 3.077, 11.093], [8.402, 8.562, 19.104], [3.999, 0.29, 18.827], [1.238, 8.709, 17.296], [6.505, 2.787, 18.786], [1.579, 3.613, 18.786], [10.092, 3.273, 13.975], [9.384, 3.72, 15.341], [5.664, 4.336, 15.08], [6.648, 1.498, 18.025], [4.11, 5.059, 18.964], [9.7, 0.45, 14.816], [7.492, 7.685, 16.503], [6.263, 9.325, 17.788], [7.064, 9.16, 16.39], [8.927, 2.469, 16.011], [7.759, 2.065, 12.157], [10.348, 1.643, 20.004], [7.629, 3.009, 19.811], [10.174, 0.625, 21.15], [6.416, 3.998, 17.884], [6.132, 9.56, 15.289]]}, "structure_after_r2SCAN": {"cell_angstrom": [10.5, 10.5, 30.0], "elements": "O O Si O O O O O O Si Si O Si Si Si O O O Si O O O Si O O O Si Si O O Si O O O Si O Si O O Si O O O O O Si O Si O Si Si O O Si Si Si O O O O O Si O O O O Si Si O O O O Hf Hf O Hf O O Hf O Hf O O Hf Hf O Hf O Hf O O O O O O Hf O O O O O Hf O Hf O O Hf Hf O O Hf O O O O O O O O O Hf O O O O Hf O O Hf Hf Hf O O Hf O Hf Hf O O O O O Hf O O O Sr O O O P P O O P O O O Sr O O P O P P O O O O", "tags": "1000010001111101010001000001111010010001110111011001110010010001001010101112121211112221212222111111221111212121222121221211221211112222222211221111111111111111111111111", "positions_angstrom": [[5.408, 4.569, 10.15], [2.27, 1.735, 8.368], [4.449, 5.534, 6.17], [8.019, 7.15, 5.178], [8.524, 3.012, 6.402], [10.03, 5.255, 10.362], [5.318, 6.712, 5.43], [0.569, 9.319, 8.618], [6.514, 10.289, 7.668], [2.928, 0.774, 9.472], [2.049, 7.897, 11.74], [5.58, 8.66, 9.449], [1.197, 2.843, 13.552], [2.133, 0.322, 12.24], [6.81, 8.898, 8.486], [1.7, 2.638, 15.103], [5.598, 1.404, 5.805], [8.313, 9.044, 9.122], [6.651, 0.181, 6.07], [6.735, 7.722, 7.376], [9.37, 0.597, 7.821], [3.693, 0.755, 12.647], [8.494, 4.187, 7.515], [1.124, 5.967, 8.293], [9.398, 8.479, 6.869], [2.342, 7.92, 7.147], [1.857, 1.486, 6.78], [9.787, 3.596, 10.215], [4.354, 1.145, 10.148], [2.109, 6.622, 12.757], [7.004, 4.291, 13.873], [7.057, 4.287, 8.215], [4.24, 5.193, 12.333], [2.818, 5.676, 6.076], [5.484, 4.293, 8.56], [2.181, 3.898, 12.907], [4.62, 2.615, 6.303], [8.17, 0.663, 5.633], [8.886, 5.684, 7.099], [5.096, 8.358, 10.932], [1.732, 9.273, 12.574], [5.86, 7.014, 11.343], [1.88, 10.378, 6.548], [3.509, 8.132, 11.068], [0.372, 2.81, 10.984], [0.919, 5.962, 9.908], [4.791, 5.529, 7.766], [2.652, 5.211, 12.125], [5.521, 9.692, 11.756], [1.972, 9.331, 7.782], [1.638, 6.504, 6.827], [8.557, 0.88, 12.347], [1.164, 1.265, 13.125], [5.587, 5.436, 11.506], [9.27, 1.555, 6.498], [6.573, 7.714, 5.756], [0.998, 7.473, 10.576], [0.367, 1.914, 6.221], [4.869, 4.063, 5.571], [6.228, 1.729, 11.69], [4.868, 2.918, 7.904], [9.285, 6.987, 6.216], [3.149, 9.836, 8.774], [6.81, 5.014, 12.463], [9.59, 3.572, 8.543], [6.321, 9.27, 5.283], [4.974, 0.7, 11.575], [9.541, 9.507, 8.125], [1.906, 0.551, 10.691], [3.066, 2.214, 5.983], [2.22, 5.199, 10.566], [0.346, 6.641, 5.825], [4.712, 10.06, 20.055], [7.779, 10.73, 18.514], [0.085, 8.602, 20.544], [3.182, 1.043, 22.872], [6.589, 0.333, 20.108], [8.432, 10.135, 22.394], [3.517, 7.3, 18.598], [6.681, 7.73, 24.407], [4.79, 4.957, 16.522], [10.245, 3.376, 20.086], [10.211, 5.944, 20.641], [6.84, 7.535, 18.104], [10.182, 6.291, 22.884], [3.178, 4.917, 24.357], [8.435, 3.626, 23.98], [3.003, 8.814, 19.938], [4.933, 8.878, 23.978], [1.526, 6.584, 18.846], [1.433, 7.407, 22.591], [4.931, 2.162, 22.587], [4.932, 7.409, 22.589], [3.18, 10.167, 24.34], [10.497, 4.772, 15.867], [10.152, 7.612, 18.937], [0.818, 9.512, 18.323], [0.209, 7.822, 16.81], [8.35, 4.845, 14.654], [5.35, 8.101, 19.419], [10.18, 7.729, 24.406], [3.182, 6.29, 22.884], [3.201, 0.818, 20.775], [1.552, 4.994, 20.145], [8.1, 10.397, 16.305], [9.387, 1.511, 18.506], [6.681, 6.293, 22.881], [3.199, 2.359, 18.94], [10.186, 2.476, 24.4], [8.451, 6.278, 18.724], [8.432, 8.881, 23.978], [6.631, 5.686, 20.664], [8.437, 4.885, 22.401], [1.436, 2.161, 22.582], [1.428, 10.132, 22.393], [5.172, 6.862, 17.131], [6.684, 10.173, 24.35], [3.242, 6.161, 20.761], [4.937, 10.134, 22.394], [10.187, 4.919, 24.358], [1.433, 9.992, 20.278], [3.182, 2.473, 24.407], [5.253, 2.972, 19.416], [3.702, 3.075, 17.024], [4.928, 4.883, 22.401], [4.931, 3.626, 23.982], [1.286, 1.49, 19.123], [6.682, 4.92, 24.352], [4.748, 4.801, 20.374], [8.464, 4.94, 20.253], [1.834, 4.094, 16.463], [3.083, 3.584, 20.566], [8.431, 7.41, 22.589], [10.184, 1.042, 22.874], [6.682, 2.479, 24.403], [1.432, 8.876, 23.978], [6.682, 1.044, 22.875], [3.184, 7.727, 24.41], [10.181, 10.171, 24.349], [8.433, 2.161, 22.587], [7.466, 2.778, 13.437], [3.002, 5.486, 15.896], [1.435, 3.625, 23.98], [1.432, 4.881, 22.398], [2.721, 8.48, 17.06], [1.224, 10.036, 15.85], [3.795, 10.875, 15.967], [8.233, 3.062, 10.962], [8.415, 8.834, 18.708], [4.001, 0.557, 18.422], [1.231, 8.952, 16.906], [6.538, 3.061, 18.504], [1.655, 3.866, 18.432], [10.171, 3.439, 13.72], [9.508, 3.898, 15.101], [5.771, 4.385, 14.871], [6.669, 1.82, 17.674], [4.04, 5.304, 18.583], [9.65, 0.584, 14.59], [7.347, 8.01, 16.111], [6.192, 9.587, 17.523], [6.877, 9.476, 16.075], [9.08, 2.671, 15.822], [7.733, 2.07, 12.045], [10.364, 1.922, 19.589], [7.664, 3.227, 19.537], [10.188, 0.92, 20.749], [6.453, 4.335, 17.688], [5.906, 9.924, 15.033]]}, "run_times": ["melt and quench of 2 cells with the learned potential PET-MAD, 64 runs (169 atoms): 3,320 to 8,867 s each on 4 vCPUs (AMD EPYC).", "r²SCAN relaxation, 127 runs (169 atoms): 142 to 1,340 s each on 16 vCPUs (AMD EPYC, Intel Xeon).", "HSE06 single point, 4 runs (169 atoms): 420 to 1,516 s each on 16 vCPUs (AMD EPYC, Intel Xeon)."]}